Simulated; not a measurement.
{"formula": "SnGe2O6", "space_group": "C2/c", "property": "effective masses", "method": {"name": "r²SCAN without spin–orbit coupling or phonons, as the bare bands' conductivity masses, averaged over each edge's carriers at 300 K", "program": "The DFT code and BoltzTraP2 26.3.1", "known_error": "We have no test on bands as narrow as its holes', whose masses depend strongly on the functional, and whose real carriers often hop as small polarons, while in our tests the electrons' masses of 12 semiconductors were 8% off HSE06's."}, "notes": ["A carrier's mass is the harmonic mean over directions.", "The distance to the next band is the least at one k-point, among the states within 0.1 eV of the edge.", "Coordinates of k are in the reciprocal axes of the conventional cell.", "The remaining notes are on the crystal's structure and ground state.", "The gap in r²SCAN is typically 20 to 30% too narrow, by our tests."], "structure": {"cell": {"a": 9.994, "b": 9.06, "c": 5.605, "beta": 109.53}, "sites": [["Sn", "4e", 0, 0.1014, 0.25], ["Ge", "8f", 0.1979, 0.4127, 0.2429], ["O", "8f", 0.1125, 0.07, 0.6367], ["O", "8f", 0.1306, 0.4908, 0.4617], ["O", "8f", 0.1507, 0.2291, 0.2036]], "relaxed_in": "r²SCAN", "starting_structure": "a calculated one from the Materials Project"}, "values": {"electron_mass_mₑ": 0.35, "electron_masses_by_direction_mₑ": {"at 8° from the normal to the bc plane": 0.33, "along b": 0.36, "at 8° from c": 0.38}, "electron_density_of_states_mass_mₑ": 0.35, "effective_density_of_conduction_states_at_300_K_per_cm3": 5.1e+18, "conduction_bottom_at": "Γ", "distance_to_the_next_conduction_band_eV": 2.98, "hole_mass_mₑ": 3.7, "hole_masses_by_direction_mₑ": {"normal to the ab plane": 1.9, "along b": 5.3, "along a": 11}, "hole_density_of_states_mass_mₑ": 4.4, "effective_density_of_valence_states_at_300_K_per_cm3": 2.3e+20, "valence_top_at": "zone-boundary point k = (1, 0, 0)", "distance_to_the_next_valence_band_eV": 0.04}, "ground_state": {"method": "r²SCAN", "program": "dft", "energy_above_hull_meV_per_atom": 78, "magnetic_order": "none"}, "run_times": {"this_property": ["r²SCAN single point with band energies, 5 runs (18 atoms, 36 k-points): from 8 s (bands at 76 k-points) to 15 s (bands at 320 k-points) on 16 vCPUs (AMD EPYC), summing to 56 s.", "r²SCAN single point with band energies (18 atoms, 36 k-points, bands at 36 k-points): 15 s on 4 vCPUs (AMD EPYC).", "BoltzTraP2, band interpolation and Boltzmann transport (18 atoms, 6 bands, 480 irreducible k-points): 32 s on 4 vCPUs (AMD EPYC).", "Together these used 18 vCPU-minutes."]}}